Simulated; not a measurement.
{"formula": "W2RhPt5", "space_group": "Amm2", "property": "Bader charges", "method": {"name": "r²SCAN, with Bader's analysis of the density", "program": "our DFT code", "known_error": "In our tests on over 100 crystals, our DFT code's and VASP's mean charges of an element differed by 0.01 e in the median, and by about 0.3 e at most, in perchlorates, where our DFT code's match a calculation with all the electrons."}, "notes": ["Sites are numbered by element in the order of the structure's list, and are given only where an element's atoms differ by 0.05 e or more.", "A Bader charge is not an oxidation state: in a salt it's usually smaller, and in an alloy it also counts how the atoms share the space.", "Our own script averages the atoms' charges, and gives any maximum of the density on a bond between two like atoms of a non-metal or metalloid to those atoms.", "Electrons between the atoms, as in an electride, count as an atom's unless the density has a maximum there.", "The values leave out spin–orbit coupling."], "structure": {"cell": {"a": 4.591, "b": 5.488, "c": 9.576}, "sites": [["W", "2a", 0, 0, 0], ["W", "2b", 0.5, 0, 0.3367], ["Rh", "2a", 0, 0, 0.4943], ["Pt", "2b", 0.5, 0, 0.8394], ["Pt", "4d", 0, 0.2431, 0.2526], ["Pt", "4e", 0.5, 0.2444, 0.0822]], "relaxed_in": "r²SCAN", "starting_structure": "a calculated one from the Open Quantum Materials Database"}, "values": {"mean_charges_e": {"W": 1.36, "Rh": -0.18, "Pt": -0.51}, "charges_of_unlike_sites_e": {"Pt1": -0.46, "Pt2": -0.53, "Pt3": -0.51}, "mean_basin_volumes_Å3": {"W": 12.7, "Rh": 14.3, "Pt": 16.2}}, "ground_state": {"method": "r²SCAN", "program": "our DFT code", "energy_above_hull_meV_per_atom": 65, "magnetic_order": "none"}, "run_times": {"this_property": ["Our DFT code, r²SCAN single point with Bader charges (8 atoms, 768 k-points): 97 s on 4 vCPUs (Intel Xeon)."]}}